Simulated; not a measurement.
{"formula": "C18H24N10O12Zn", "space_group": "P-1", "property": "effective masses", "method": {"name": "r²SCAN+rVV10 without spin–orbit coupling or phonons, as the bare bands' conductivity masses, averaged over each edge's carriers at 300 K", "program": "The DFT code and BoltzTraP2 26.3.1"}, "notes": ["A carrier's mass is the harmonic mean over directions.", "The distance to the next band is the least at one k-point, among the states within 0.1 eV of the edge.", "A density-of-states mass gives the effective density of states at 300 K, and can lie under the conductivity mass where a band isn't parabolic.", "Values are capped at 50 mₑ. A heavier mass is only rough, and the interpolation's noise can make it far too light.", "Coordinates of k are in the reciprocal axes of the conventional cell.", "The remaining notes are on the crystal's structure and ground state.", "In a crystal of molecules, the gap in r²SCAN+rVV10 was typically 35 to 45% narrower than by G₀W₀ in our tests."], "structure": {"cell": {"a": 7.232, "b": 6.972, "c": 12.713, "alpha": 85.78, "beta": 83.56, "gamma": 65.4}, "sites": [["Zn", "1a", 0, 0, 0], ["C", "2i", 0.1764, 0.8522, 0.325], ["C", "2i", 0.1852, 0.9092, 0.2093], ["C", "2i", 0.26, 0.3888, 0.1738], ["C", "2i", 0.3144, 0.3031, 0.3657], ["C", "2i", 0.2994, 0.691, 0.6651], ["C", "2i", 0.3894, 0.3444, 0.2648], ["C", "2i", 0.3782, 0.7327, 0.5653], ["C", "2i", 0.4295, 0.2637, 0.451], ["C", "2i", 0.4171, 0.6531, 0.7497], ["O", "2i", 0.0323, 0.934, 0.1626], ["O", "2i", 0.0783, 0.407, 0.1942], ["O", "2i", 0.0443, 0.6964, 0.9793], ["O", "2i", 0.3163, 0.9364, 0.9666], ["O", "2i", 0.3405, 0.4066, 0.0825], ["O", "2i", 0.345, 0.9251, 0.1708], ["N", "2i", 0.0219, 0.8227, 0.3839], ["N", "2i", 0.0775, 0.7736, 0.4801], ["N", "2i", 0.262, 0.2073, 0.7815], ["N", "2i", 0.2626, 0.7744, 0.4768], ["N", "2i", 0.3293, 0.8219, 0.382], ["H", "2i", 0.0025, 0.6515, 0.9176], ["H", "2i", 0.1566, 0.5755, 0.0105], ["H", "2i", 0.1463, 0.3563, 0.7928], ["H", "2i", 0.1641, 0.303, 0.3776], ["H", "2i", 0.1495, 0.6891, 0.6771], ["H", "2i", 0.2181, 0.1394, 0.7263], ["H", "2i", 0.2738, 0.1195, 0.8516], ["H", "2i", 0.3441, 0.9537, 0.0393], ["H", "2i", 0.3715, 0.2312, 0.5293], ["H", "2i", 0.3581, 0.6207, 0.8279], ["H", "2i", 0.4033, 0.2064, 0.7601], ["H", "2i", 0.4249, 0.7972, 0.9472]], "relaxed_in": "r²SCAN+rVV10", "starting_structure": "a measured one from the Crystallography Open Database"}, "values": {"electron_mass_mₑ": 8.9, "electron_masses_by_direction_mₑ": {"at 13° from [110]": 4.3, "at 22° from [1−10]": 13, "at 20° from the normal to the ab plane": 40}, "electron_density_of_states_mass_mₑ": 7.5, "effective_density_of_conduction_states_at_300_K_per_cm3": 5.2e+20, "conduction_bottom_at": "zone-boundary point k = (0, 0, 0.5)", "distance_to_the_next_conduction_band_eV": 0.34, "hole_mass_mₑ": 27, "hole_masses_by_direction_mₑ": {"at 2° from b": 12, "at 24° from [1−11]": 44, "at 15° from [10−1]": "over 50"}, "hole_density_of_states_mass_mₑ": 12, "effective_density_of_valence_states_at_300_K_per_cm3": 1.1e+21, "valence_top_at": "zone-boundary point k = (0, 0.5, 0)", "distance_to_the_next_valence_band_eV": 0.03}, "ground_state": {"method": "r²SCAN+rVV10", "program": "dft", "energy_above_hull_meV_per_atom": 182, "magnetic_order": "none"}, "notes_on_the_results": {"notes": ["Holes, whose edge lies at the zone-boundary point k = (0, 0.5, 0): 12.2 mₑ at 2° from b, 43.6 at 24° from [1−11] and 130 at 15° from [10−1], with a harmonic mean of 26.5. Their density-of-states mass, with all bands and valleys, is 12.2 mₑ. At the edge's own wavevector, the next band lies 0.12 eV lower. Among the states within 0.1 eV of the edge, that vertical distance falls to about 0.03 eV."], "on_the_method": {"known_error": "We have no test on crystals of molecules or on bands as narrow as its electrons' and holes', whose masses depend strongly on the functional, and whose real carriers often hop as small polarons."}}, "run_times": {"this_property": ["r²SCAN+rVV10 single point with band energies, 5 runs (65 atoms, 18 k-points): from 14 s (bands at 1 k-point) to 2.2 min (bands at 305 k-points) on 16 vCPUs (Intel Xeon), summing to 5.5 min.", "BoltzTraP2, band interpolation and Boltzmann transport (65 atoms, 11 bands, 321 irreducible k-points): 4 s on 4 vCPUs (Intel Xeon).", "Together these used 89 vCPU-minutes."]}}